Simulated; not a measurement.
{"formula": "Zn2BeO3", "space_group": "Imm2", "property": "Pockels effect", "method": {"name": "r²SCAN perturbation theory for χ⁽²⁾, the Raman tensors, the Born charges and the vibrations at Γ, in a clamped cell at 0 K and at low optical frequency", "program": "The DFT code, with our own scripts for combining those by Veithen, Gonze and Ghosez's formula", "known_error": "In our tests on ten bulk crystals with gaps over 1.5 eV in r²SCAN, a main entry was typically 16% from the measured one and 0.6 to 1.3 times it, but three or four times off against films of AlN and GaN, and other entries were rougher."}, "notes": ["r is in Voigt's notation, with x, y and z along a, b and c. Symmetry gives the entries that aren't listed, and all change sign in the inverted crystal.", "Each largest value is over all polarisations of the light and directions of the field. The field's sense, which isn't given, is the one that makes r positive, and its parts' signs follow that.", "A field E changes the refractive index n by −n³rE/2.", "r²SCAN can make the gap of an oxide of Zn far too narrow and the electrons' response too large, as in our tests it made ZnO's d₃₃ three times what Zu et al. (arXiv:2304.14532) measured.", "The remaining notes are on the crystal's structure and ground state.", "The gap of an oxide of Zn, Cd, In or tetravalent Sn in r²SCAN is often half the real one."], "values": {"largest_r_pm_per_V": 2.82, "largest_n3r_pm_per_V": 20.5, "largest_n3r_over_the_permittivity_along_the_field_pm_per_V": 2.17, "of_the_largest_r": {"light_polarised": "at θ = 50° from z and φ = 0° from x", "field": "at θ = 58° from z and φ = 0° from x", "electrons_part_pm_per_V": 1.89, "ions_part_pm_per_V": 0.94, "clamped_permittivity_along_the_field": 9.79, "vibrations_that_give_most": [{"frequency_cm-1": 471, "part_pm_per_V": 0.78, "kinetic_energy": "68% on O and 26% on Be"}, {"frequency_cm-1": 419, "part_pm_per_V": 0.21, "kinetic_energy": "52% on Be and 45% on O"}, {"frequency_cm-1": 388, "part_pm_per_V": 0.2, "kinetic_energy": "61% on O and 31% on Zn"}]}, "of_the_largest_n3r_over_the_permittivity": {"light_polarised": "at θ = 52° from z and φ = 0° from x", "field": "at θ = 41° from z and φ = 0° from x", "refractive_index": 1.937, "r_pm_per_V": 2.71, "electrons_part_pm_per_V": 1.89, "ions_part_pm_per_V": 0.83, "clamped_permittivity_along_the_field": 9.07, "vibrations_that_give_most": [{"frequency_cm-1": 471, "part_pm_per_V": 0.59, "kinetic_energy": "68% on O and 26% on Be"}, {"frequency_cm-1": 388, "part_pm_per_V": 0.3, "kinetic_energy": "61% on O and 31% on Zn"}]}, "r_pm_per_V": {"r51": -2.43, "r13": -2.01, "r23": 1.52, "r42": 1.21, "r33": -0.76}, "electrons_parts_pm_per_V": {"r51": -1.48, "r13": -1.51, "r23": 0.54, "r42": 0.54, "r33": -0.81}, "ions_parts_pm_per_V": {"r51": -0.95, "r13": -0.5, "r23": 0.98, "r42": 0.68, "r33": 0.05}, "refractive_indices_for_light_polarised": {"along a": 1.93, "along b": 1.944, "along c": 1.949}}, "structure": {"cell": {"a": 2.985, "b": 9.104, "c": 4.371}, "sites": [["Zn", "4d", 0, 0.3382, 0], ["Be", "2a", 0, 0, 0.0028], ["O", "2b", 0, 0.5, 0.298], ["O", "4d", 0, 0.1483, 0.2114]], "relaxed_in": "r²SCAN", "starting_structure": "a calculated one from the Alexandria database"}, "ground_state": {"method": "r²SCAN", "program": "dft", "energy_above_hull_meV_per_atom": 64, "magnetic_order": "none"}, "notes_on_the_results": {"notes": ["The electrons' response keeps r²SCAN's own gap, which is about 2.3 eV on its k-mesh, though a mesh can miss the band edges. The cell is clamped, as above its acoustic resonances, so the part that a piezoelectric strain adds is left out.", "The product n³r is largest for about the same light and field as r."]}, "run_times": {"this_property": ["r²SCAN DFPT Raman tensors and χ⁽²⁾ with their ground state (6 atoms, 144 k-points, 576-point k-mesh for the density and further k-points of its own for the field's response): 44 s on 16 vCPUs (AMD EPYC).", "r²SCAN DFPT Γ-point phonons, permittivity and Born charges with their ground state (6 atoms, 243 k-points, further k-points of its own for the field's response): 36 s on 4 vCPUs (Intel Xeon 6975P-C).", "Together these used 14 vCPU-minutes."]}}